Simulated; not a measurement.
{"material": "amorphous SiO₂/largely crystalline HfO₂ with an oxide layer of 75% Gd and 25% Ca", "family": "dipole layers between amorphous silica and largely crystalline hafnia", "design": {"dopant": "Gd", "codopant": "Ca", "share": 25}, "added_cations_1e14_per_cm2": {"Ca": 1.81, "Gd": 5.44}, "method": "Learned potentials made this structure. NEP89 quenched the two films, and PET-MAD relaxed them, and then, with every mass set to 25 u, melted the middle of the stack at 5000 K, held it at 3200 K for 4.5 ps, cooled it to 1400 K in 9 ps and then to 100 K, and relaxed it. r²SCAN in VASP at 420 eV (PAW, Γ point, dipole correction) then relaxed it for up to 12 steps, towards 0.12 eV/Å. Atoms tagged 0 stayed where the potentials put them, and those tagged 2 moved as one body. A threshold shift is the vacuum step of a blank, which is the same stack with a layer of HfO₂, less this stack's. The learned potential is poor for open 4f shells, so it melted Y in place of Gd, and only the DFT relaxation tells the two apart. There Gd is trivalent, with its 4f electrons held in the core, so their levels are left out of the gap. Our DFT code has no PAW file of Eu, Gd or Yb with 4f in the core, so VASP calculated these cells. The undoped ones are our DFT code's.", "check_against_measurements": "This method missed its check: for six elements, differences between mean shifts were 0.32 V off, where 0.25 was allowed and predicting no change gives 0.44. That supports a large change's direction, and not its size. The other quantities are unchecked. No measured shift was compared for Ca. Measured with Gd alone, in other stacks: about −0.35 V from a cap of unknown dose, though +0.11 V without the gate's silicon overlayer (Caraveo-Frescas et al., Applied Physics Letters, 2012).", "limits": "There is no silicon channel, gate metal or fixed charge, and the layer was put at the interface by hand. The potentials have no explicit long-range electrostatics. PET-MAD's energies favour large dipoles more than r²SCAN's do, so it probably exaggerates differences between layers. The slab's free faces can set its gap. The melt's height is fixed by an assumed volume for each oxide, which the added thickness mostly repeats.", "note": "This is one small glass. Its step scatters from glass to glass by 0.6 to 1.2 V, depending on the layer, so only the mean of many is a prediction. A state's shares are of its weight inside VASP's PAW spheres, and another division would give other shares.", "zero_of_the_shifts": "The blank only adds HfO₂ to HfO₂, which should shift nothing, yet its vacuum step lies 0.26 ± 0.05 V from that of the stack with no layer, for an unknown cause. So the zero of these shifts is unsure by about that much, and those from the blank were mostly more negative than the measured ones.", "threshold_shift_of_all_cells_V": {"mean": -0.67, "standard_error": 0.079, "cells": 127, "mean_from_the_stack_with_no_layer": -0.409}, "r2SCAN": {"vacuum_step_hafnia_less_silica_eV": -2.102, "slab_gap_eV": 3.908, "highest_filled_state_shares": {"O": 0.92, "Si": 0.0, "Hf": 0.04, "Ca": 0.0, "Gd": 0.04}, "lowest_empty_state_shares": {"O": 0.16, "Si": 0.0, "Hf": 0.83, "Ca": 0.0, "Gd": 0.02}, "threshold_shift_V": 0.687, "largest_force_left_eV_per_angstrom": 0.214, "dopants": {"Ca": {"effective_coordination_number": 4.77, "oxygen_bond_angstrom": 2.338, "share_of_its_oxygens_on_Si": 0.44, "share_of_its_oxygens_on_Hf": 0.67}, "Gd": {"effective_coordination_number": 5.82, "oxygen_bond_angstrom": 2.339, "share_of_its_oxygens_on_Si": 0.5, "share_of_its_oxygens_on_Hf": 0.65}}, "Si_O_Si_bridges": 41, "oxygens_on_one_Si": 14, "O_O_bonds": 0}, "structure_from_the_learned_potentials": {"cell_angstrom": [10.5, 10.5, 29.0], "elements": "O O O O O Si Si O Si Si Si O Si Si O O O Si O Si Si O O Si Si Si O O O O O Si O O O O O O O O Si O O O Si O O O O O O O O Si O O O Si Si O Si Si Si O Si O Si O O O O O Hf O O O Hf O Hf O O O O O O O Hf O O O Hf Hf O O O O Hf O O O O O O Hf Hf O Hf O Hf O O Hf O O Hf Hf O O Hf O Hf O Hf O Hf O Hf O O Hf O Hf O O Hf O O O O O O O Hf Hf O Ca Ca O O O Gd Gd Gd O O O O Gd O O O Gd Gd", "tags": "1010110000001111001011010011000100110011101000010101110010110100101101102112222212121122122122212121111111122221112221122112111222121212212112111111111111111111111", "positions_angstrom": [[9.334, 7.427, 9.931], [6.463, 9.793, 5.199], [8.36, 6.538, 12.17], [7.145, 3.904, 5.58], [3.816, 4.46, 13.791], [9.384, 0.763, 8.993], [5.062, 9.721, 6.037], [4.737, 3.018, 6.123], [2.286, 0.317, 6.117], [1.471, 7.931, 7.386], [6.609, 5.971, 8.472], [3.157, 4.156, 7.853], [6.364, 6.796, 14.766], [8.525, 6.173, 10.624], [1.23, 8.18, 8.942], [4.583, 1.421, 13.092], [5.326, 6.929, 8.098], [5.747, 4.28, 6.315], [1.923, 5.656, 10.13], [3.699, 2.698, 7.313], [0.085, 8.447, 10.036], [5.344, 2.625, 10.914], [3.79, 0.089, 5.481], [5.934, 1.826, 12.191], [8.681, 3.822, 6.148], [6.807, 9.943, 8.466], [10.035, 9.993, 9.853], [0.861, 5.825, 12.77], [4.597, 8.189, 5.927], [6.177, 4.528, 7.866], [0.676, 4.201, 8.492], [4.016, 2.13, 10.082], [8.748, 3.639, 7.768], [8.982, 10.395, 5.26], [8.373, 9.208, 13.013], [6.973, 6.072, 10.042], [1.889, 9.407, 6.828], [8.011, 6.479, 7.752], [9.787, 2.192, 9.69], [7.753, 0.718, 8.934], [2.148, 4.349, 9.17], [4.516, 2.015, 8.532], [6.927, 2.535, 13.236], [9.978, 0.842, 7.476], [9.97, 1.032, 5.86], [5.452, 10.163, 7.576], [8.366, 7.775, 5.437], [2.75, 3.175, 10.153], [2.732, 6.909, 7.133], [0.935, 7.942, 11.38], [0.962, 0.732, 5.253], [0.597, 0.335, 15.292], [4.385, 9.371, 12.524], [3.599, 0.25, 12.385], [9.45, 2.54, 5.501], [2.49, 1.681, 6.99], [3.312, 6.548, 12.021], [7.912, 9.303, 5.778], [1.739, 6.471, 11.556], [6.483, 9.089, 9.778], [9.066, 6.73, 6.492], [3.974, 6.02, 13.407], [4.341, 6.862, 6.788], [4.889, 5.607, 5.883], [0.985, 1.188, 13.963], [9.337, 5.275, 5.81], [9.724, 3.701, 9.058], [6.79, 0.471, 11.887], [0.046, 7.358, 6.822], [5.574, 6.454, 13.371], [9.229, 4.757, 10.194], [7.828, 9.237, 7.412], [9.631, 9.443, 22.261], [1.568, 5.847, 19.253], [4.43, 2.743, 20.11], [0.244, 0.693, 21.982], [6.963, 7.693, 23.352], [5.811, 2.443, 23.791], [4.372, 2.441, 22.272], [3.003, 9.434, 23.734], [7.43, 0.566, 15.194], [0.559, 5.943, 23.797], [4.256, 1.621, 17.296], [5.812, 5.946, 23.791], [3.646, 7.651, 18.134], [9.586, 2.234, 20.129], [6.964, 4.194, 23.357], [3.002, 5.938, 23.745], [1.907, 9.6, 19.603], [0.245, 4.191, 21.985], [9.629, 2.443, 22.264], [2.515, 7.613, 19.737], [2.966, 0.691, 21.786], [5.492, 4.191, 21.975], [3.003, 2.434, 23.75], [2.15, 0.389, 13.108], [9.63, 5.943, 22.26], [1.866, 2.493, 19.386], [0.56, 2.44, 23.801], [7.177, 2.212, 19.18], [1.469, 4.36, 16.833], [6.272, 8.403, 14.852], [8.593, 10.141, 17.831], [0.279, 9.59, 16.817], [7.259, 5.32, 16.977], [3.118, 6.737, 14.61], [7.419, 9.478, 16.295], [5.493, 7.689, 21.966], [4.374, 5.939, 22.271], [2.969, 7.679, 21.786], [8.25, 2.447, 23.729], [8.879, 7.873, 19.422], [0.2, 6.306, 15.598], [4.078, 6.087, 20.205], [1.712, 7.688, 23.371], [1.71, 4.188, 23.377], [8.219, 4.193, 21.772], [7.83, 6.149, 15.017], [5.372, 2.962, 18.299], [8.219, 0.697, 21.772], [6.96, 0.694, 23.355], [9.244, 5.934, 20.083], [0.91, 0.834, 19.866], [8.251, 9.444, 23.722], [2.925, 4.234, 19.628], [0.468, 0.731, 17.968], [8.063, 0.43, 19.616], [2.967, 4.181, 21.793], [0.561, 9.441, 23.798], [4.376, 9.439, 22.263], [5.58, 6.291, 16.118], [1.712, 0.689, 23.373], [5.577, 9.294, 17.345], [0.247, 7.694, 21.977], [8.377, 3.997, 19.63], [5.812, 9.443, 23.785], [8.251, 5.947, 23.724], [9.103, 4.614, 17.754], [8.222, 7.691, 21.77], [9.73, 9.715, 20.177], [7.191, 9.154, 19.836], [5.49, 0.693, 21.97], [8.251, 0.652, 13.388], [0.292, 5.753, 17.5], [2.35, 9.434, 16.704], [1.862, 2.18, 16.856], [5.241, 2.873, 14.815], [1.571, 2.594, 14.546], [0.014, 7.823, 18.16], [9.24, 8.752, 15.677], [3.784, 10.23, 18.33], [1.659, 4.816, 14.634], [6.412, 8.724, 11.842], [4.371, 9.136, 20.155], [6.435, 3.591, 16.577], [3.986, 4.329, 18.025], [10.094, 1.334, 13.141], [5.635, 7.606, 19.233], [6.692, 4.818, 18.932], [7.608, 7.217, 18.0], [3.523, 0.756, 10.81], [3.98, 8.112, 16.014], [9.53, 7.315, 13.846]]}, "structure_after_r2SCAN": {"cell_angstrom": [10.5, 10.5, 29.0], "elements": "O O O O O Si Si O Si Si Si O Si Si O O O Si O Si Si O O Si Si Si O O O O O Si O O O O O O O O Si O O O Si O O O O O O O O Si O O O Si Si O Si Si Si O Si O Si O O O O O Hf O O O Hf O Hf O O O O O O O Hf O O O Hf Hf O O O O Hf O O O O O O Hf Hf O Hf O Hf O O Hf O O Hf Hf O O Hf O Hf O Hf O Hf O Hf O O Hf O Hf O O Hf O O O O O O O Hf Hf O Ca Ca O O O Gd Gd Gd O O O O Gd O O O Gd Gd", "tags": "1010110000001111001011010011000100110011101000010101110010110100101101102112222212121122122122212121111111122221112221122112111222121212212112111111111111111111111", "positions_angstrom": [[9.388, 7.456, 9.783], [6.463, 9.793, 5.199], [8.406, 6.862, 12.038], [7.145, 3.904, 5.58], [4.079, 4.737, 13.598], [9.362, 0.805, 8.975], [5.062, 9.721, 6.037], [4.737, 3.018, 6.123], [2.286, 0.317, 6.117], [1.471, 7.931, 7.386], [6.609, 5.971, 8.472], [3.157, 4.156, 7.853], [6.71, 7.045, 14.488], [8.544, 6.266, 10.547], [1.281, 8.221, 8.942], [4.817, 1.667, 13.058], [5.326, 6.929, 8.098], [5.747, 4.28, 6.315], [1.992, 5.69, 10.074], [3.699, 2.698, 7.313], [0.091, 8.513, 9.976], [5.404, 2.829, 10.82], [3.79, 0.089, 5.481], [6.111, 2.071, 12.06], [8.681, 3.822, 6.148], [6.807, 9.943, 8.466], [10.036, 10.044, 9.819], [1.026, 5.952, 12.687], [4.597, 8.189, 5.927], [6.177, 4.528, 7.866], [0.676, 4.201, 8.492], [4.085, 2.191, 10.081], [8.748, 3.639, 7.768], [8.982, 10.395, 5.26], [8.812, 9.609, 12.699], [6.99, 6.072, 10.031], [1.889, 9.407, 6.828], [8.011, 6.479, 7.752], [9.744, 2.226, 9.7], [7.734, 0.742, 8.906], [2.157, 4.339, 9.161], [4.516, 2.015, 8.532], [7.166, 2.835, 12.99], [9.978, 0.842, 7.476], [9.97, 1.032, 5.86], [5.452, 10.163, 7.576], [8.366, 7.775, 5.437], [2.753, 3.161, 10.158], [2.732, 6.909, 7.133], [0.925, 8.017, 11.346], [0.962, 0.732, 5.253], [0.594, 0.728, 15.011], [4.534, 9.581, 12.959], [3.82, 0.449, 12.486], [9.45, 2.54, 5.501], [2.49, 1.681, 6.99], [3.428, 6.787, 11.849], [7.912, 9.303, 5.778], [1.848, 6.583, 11.439], [6.522, 9.097, 9.786], [9.066, 6.73, 6.492], [4.185, 6.29, 13.207], [4.341, 6.862, 6.788], [4.889, 5.607, 5.883], [1.158, 1.568, 13.75], [9.337, 5.275, 5.81], [9.713, 3.736, 9.067], [6.933, 0.695, 11.765], [0.046, 7.358, 6.822], [5.766, 6.772, 13.166], [9.25, 4.823, 10.198], [7.828, 9.237, 7.412], [10.062, 9.832, 21.826], [1.99, 6.254, 19.012], [4.855, 3.13, 19.703], [0.674, 1.082, 21.546], [7.393, 8.082, 22.917], [6.242, 2.832, 23.356], [4.802, 2.83, 21.836], [3.434, 9.824, 23.298], [7.832, 0.842, 14.879], [0.989, 6.332, 23.362], [4.749, 2.059, 16.848], [6.242, 6.335, 23.356], [3.917, 8.164, 17.616], [10.015, 2.635, 19.732], [7.394, 4.583, 22.922], [3.432, 6.327, 23.31], [2.313, 10.016, 19.196], [0.675, 4.58, 21.549], [10.059, 2.832, 21.829], [2.937, 8.048, 19.308], [3.396, 1.08, 21.351], [5.922, 4.58, 21.54], [3.433, 2.822, 23.315], [2.325, 0.646, 13.055], [10.06, 6.332, 21.825], [2.349, 2.817, 19.0], [0.99, 2.829, 23.366], [7.597, 2.571, 18.804], [1.831, 4.691, 16.808], [6.851, 8.652, 14.415], [9.04, 10.427, 17.447], [0.595, 9.974, 16.521], [7.729, 5.646, 16.608], [3.372, 7.022, 14.432], [7.856, 9.739, 15.937], [5.923, 8.078, 21.531], [4.805, 6.328, 21.836], [3.399, 8.068, 21.35], [8.681, 2.836, 23.294], [9.262, 8.275, 19.051], [0.467, 6.565, 15.478], [4.498, 6.483, 19.752], [2.142, 8.077, 22.935], [2.14, 4.577, 22.942], [8.65, 4.582, 21.337], [8.155, 6.327, 14.672], [5.814, 3.378, 17.942], [8.649, 1.086, 21.337], [7.39, 1.083, 22.919], [9.704, 6.308, 19.625], [1.33, 1.224, 19.494], [8.681, 9.833, 23.287], [3.321, 4.644, 19.173], [0.784, 1.127, 17.649], [8.482, 0.787, 19.208], [3.397, 4.57, 21.358], [0.991, 9.83, 23.363], [4.806, 9.828, 21.828], [5.993, 6.713, 15.912], [2.142, 1.078, 22.937], [5.972, 9.654, 16.857], [0.678, 8.083, 21.541], [8.758, 4.326, 19.247], [6.242, 9.832, 23.349], [8.682, 6.336, 23.289], [9.479, 4.885, 17.422], [8.652, 8.08, 21.334], [10.129, 10.105, 19.779], [7.575, 9.548, 19.387], [5.92, 1.082, 21.534], [8.568, 1.034, 13.073], [0.62, 6.11, 17.382], [2.689, 10.045, 16.253], [2.233, 2.487, 16.589], [5.505, 3.182, 14.674], [1.838, 2.908, 14.369], [0.47, 8.217, 17.892], [9.658, 8.986, 15.38], [4.206, 10.652, 17.937], [1.944, 5.11, 14.563], [6.744, 8.926, 11.889], [4.775, 9.451, 19.712], [6.894, 3.944, 16.232], [4.43, 4.724, 17.614], [10.368, 1.823, 12.812], [5.98, 7.904, 18.588], [7.093, 5.194, 18.563], [8.1, 7.584, 17.573], [3.797, 0.781, 10.869], [4.287, 8.78, 15.34], [9.885, 7.596, 13.572]]}, "run_times": ["melt and quench of 2 cells with the learned potential PET-MAD, 64 runs (163 atoms): 2,271 to 5,568 s each on 4 vCPUs (AMD EPYC, Intel Xeon).", "r²SCAN relaxation in VASP, 127 runs (163 atoms): 936 to 10,244 s each on 16 vCPUs (AMD EPYC, Intel Xeon).", "HSE06 single point in VASP, 4 runs (163 atoms): 1,462 to 2,427 s each on 16 vCPUs (AMD EPYC, Intel Xeon)."]}